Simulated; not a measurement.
{"formula": "Ta3Sb", "space_group": "P4/mmm", "property": "plasma frequency and Fermi velocity", "method": {"name": "r²SCAN", "program": "The DFT code and BoltzTraP2 26.3.1", "known_error": "In our tests on 28 metals, its plasma frequencies missed the measured ones by 13% in the median and were mostly too high, most of all in the magnets Fe and FeSn, at 1.7 and 2.6 times the measured."}, "notes": ["BoltzTraP2 interpolated the bands from 4354 irreducible k-points. The sums over the Fermi surface are at 300 K, without spin–orbit coupling. The plasma frequency is Drude's, unscreened. All electrons are taken to have one mean free path λ, which isn't calculated. Correlations that make electrons heavier are left out."], "caution": "The crystal's structure or ground state is in some doubt; see the notes after the results.", "structure": {"cell": {"a": 3.543, "c": 5.968}, "sites": [["Ta", "1a", 0, 0, 0], ["Ta", "2h", 0.5, 0.5, 0.2444], ["Sb", "1b", 0, 0, 0.5]], "relaxed_in": "r²SCAN", "starting_structure": "a calculated one from the Alexandria database"}, "values": {"plasma_frequency_eV": 4.26, "rms_fermi_velocity_1e5_m_per_s": 5.03, "resistivity_times_mean_free_path_1e-16_ohm_m2": 15.0, "lowest_plasma_frequency_eV": 4.19, "highest_plasma_frequency_eV": 4.38, "resistivity_times_mean_free_path_along_best_axis_1e-16_ohm_m2": 14.0, "resistivity_times_mean_free_path_along_worst_axis_1e-16_ohm_m2": 15.5}, "ground_state": {"method": "r²SCAN", "program": "dft", "energy_above_hull_meV_per_atom": 101, "magnetic_order": "none"}, "notes_on_the_results": {"notes": ["The plasma frequency is 4.19 eV in the ab plane and 4.38 along c, with a root mean square of 4.26. On their own k-mesh, these sums have 0.51 states per eV and atom at the Fermi level.", "The resistivity times λ is 15.5 × 10⁻¹⁶ Ω m² in the ab plane and 14.0 along c, with a harmonic mean of 15.0.", "The remaining notes are on the crystal's structure and ground state.", "The crystal lies 101 meV per atom above another structure of this formula, a measured one (COD 1538657) in space group Pm-3n."]}, "run_times": {"this_property": ["r²SCAN single point with band energies, 7 runs (4 atoms, 576 k-points): from 10 s (bands at 105 k-points) to 24 s (bands at 600 k-points) on 4 vCPUs (Intel Xeon), summing to 2.1 min.", "r²SCAN single point with band energies, 3 runs (4 atoms, 576 k-points): from 10 s to 20 s (both of those: bands at 2,177 k-points) on 16 vCPUs (Intel Xeon), summing to 43 s.", "BoltzTraP2, band interpolation and Boltzmann transport, 4 runs (4 atoms, 4 bands): from 4 s (105 irreducible k-points) to 16 s (1,568 irreducible k-points) on 4 vCPUs (AMD EPYC), summing to 30 s.", "BoltzTraP2, band interpolation and Boltzmann transport (4 atoms, 4 bands, 4,354 irreducible k-points): 85 s on 32 vCPUs (AMD EPYC).", "Together these used 67 vCPU-minutes."]}}